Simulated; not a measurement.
{"formula": "Sn3O4", "space_group": "P4_2/mbc", "property": "point defect", "of": {"defect": "Cl on O's site", "site": ["O", "8g", 0.3314, 0.8314, 0.25]}, "method": {"name": "HSE06 supercell at one k-point, with the atoms held where r²SCAN left them after a search in PBEsol, and corrected for its size", "program": "VASP 6.6.1, with our DFT code for the band gap and the permittivities, and pydefect 0.10.1 for the correction"}, "notes": ["VASP then ran HSE06 on four of the defect's structures and on the perfect cell, with the atoms held. Those are the states that were stable in r²SCAN or might become so, and the hybrid hasn't tested any other charge. The valence-band top is the perfect cell's highest level, moved by r²SCAN's step from its k-point to the true top, and the gap of 2.4 eV is HSE06's by our DFT code. These values leave out spin–orbit coupling, which hardly changes the ground state's gap.", "Only the nearest neighbours are listed, so longer bonds may be left out.", "The remaining notes are on the crystal's structure and ground state.", "The gap in r²SCAN is typically 20 to 30% too narrow, by our tests."], "values": {"host_band_gap_eV": 2.36, "stable_charges": [1, -1], "transition_levels": [{"charges": "+1/-1", "above_valence_band_eV": 1.8, "below_conduction_band_eV": 0.56}]}, "structure": {"cell": {"a": 8.679, "c": 6.221}, "sites": [["Sn", "4d", 0, 0.5, 0.25], ["Sn", "8h", 0.1482, 0.1657, 0], ["O", "8g", 0.3314, 0.8314, 0.25], ["O", "8h", 0.1002, 0.6245, 0]], "relaxed_in": "r²SCAN", "starting_structure": "a guess, made by putting other elements into another crystal's structure, and relaxing or resizing it with learned potentials"}, "ground_state": {"method": "r²SCAN", "program": "our DFT code", "energy_above_hull_meV_per_atom": 38, "magnetic_order": "none"}, "notes_on_the_results": {"notes": ["Charges from +1 to −1 were calculated, in a supercell of 56 atoms whose images lie 10.7 Å apart. There, at one mean-value k-point, away from Γ, VASP relaxed 13 defect structures with PBEsol, and then, with r²SCAN, the best at each charge that the defect held. A relaxation stops, often at its first step in the second functional, once it is predicted to gain under 4 meV more in the first or 8 meV in the second, and that gain is counted. One that runs out of steps may have up to 50 meV left. The size correction (after Kumagai and Oba) uses a static permittivity of 11.0 to 14.0 by axis. Of three sites it is on the one that is lowest at a charge of +1, by 0.27 and 0.27 eV in PBEsol. Its other charges were started only there, and on another site its levels may differ.", "As the Fermi level rises through the gap, the defect's charge goes from +1 to −1. (+1/−1) lies 1.80 eV above the valence-band top and 0.56 eV below the conduction-band bottom. It takes more than one electron at once (negative U), and there the charge 0 lies 0.21 eV higher.", "Counting from the valence-band top, the study from r²SCAN's energies, in the same gap, has (+1/−1) at 1.76 eV.", "At a charge of +1, it has 3 Sn at 2.54 to 2.67 Å and 4 O at 2.93 to 3.05 Å, where O had 3 Sn at 2.07 to 2.13 Å and 4 O at 2.83 to 3.11 Å, and lies 0.3 Å off the site. At a charge of −1, it has 2 Sn at 2.48 to 2.88 Å and 2 O at 2.95 to 2.98 Å, where O had 3 Sn at 2.07 to 2.13 Å and 2 O at 3.11 Å (of which 2 Sn are now 3.04 to 3.12 Å away), and lies 1.8 Å off the site, and one Sn atom has moved 0.9 Å away from the defect's site.", "At a charge of −1 the extra electrons spread widely from each of the search's usual starting structures that settled in PBEsol, whose conduction band lies too low. So four distorted starting structures were relaxed again at a k-point where that band lies 0.29 eV higher. The lowest structure that kept those electrons localised was relaxed in r²SCAN at the usual k-point, and kept them there too.", "The remaining notes are on the crystal's structure and ground state.", "The crystal's relaxation began in space group Pbam with 28 atoms in the primitive cell, and ended within 0.03 Å of the higher symmetry of space group P4_2/mbc."], "on_the_method": {"known_error": "Twenty donors' levels were 0.13 eV from measured ones on average, but the eight deeper than 0.1 eV were 0.3 off and the worst 1.2."}}, "run_times": {"this_property": ["Our DFT code, r²SCAN single point (28 atoms, 24 k-points): 21 s on 4 vCPUs (Intel Xeon).", "Our DFT code, r²SCAN single point (28 atoms, 72 k-points): 9 s on 16 vCPUs (Intel Xeon).", "Our DFT code, HSE06 single point with band energies (28 atoms, 36 k-points, bands at 1 k-point): 83 s on 32 vCPUs (Intel Xeon).", "Our DFT code, r²SCAN single point with band energies (28 atoms, 54 k-points, bands at 4 k-points): 8 s on 16 vCPUs (Intel Xeon).", "Our DFT code, r²SCAN DFPT Γ-point phonons, permittivity and Born charges with their ground state (28 atoms, 45 k-points, further k-points of its own for the field's response): 3.1 min on 16 vCPUs (Intel Xeon).", "pydefect, finite-size charge corrections, 19 runs: 2 to 3 s each on 4 vCPUs, summing to 47 s.", "Its runs, timed or not, include those on the perfect crystal, and the semilocal search for the defect's structures."]}}